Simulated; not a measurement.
{"formula": "CaCuCmO3Cl", "space_group": "P4/nmm", "property": "magnetic ordering temperature, exchange couplings and magnons", "method": {"name": "r²SCAN linear response, with a classical Monte Carlo", "program": "The DFT code and UppASD 6.0.2", "known_error": "On insulators it came within a fifth of the measured ordering temperature for 10 of 16 in our first test, but within a quarter for only 3 of 11 in a second, where it gave 0.5 to 5 times the measured one."}, "notes": ["The spins are turned slightly, with all the electrons free to relax, and the energy is mapped on E = −Σ J e·e over pairs of unit vectors, so a positive J favours parallel spins.", "The response is on a k-mesh of 72 points, with 292 empty bands and a smearing of 0.05 eV.", "The response leaves out the U with which the crystal was relaxed.", "The Curie–Weiss temperature is much rougher than an ordering temperature, and can have the wrong sign where couplings compete.", "On Cu, r²SCAN's magnons are probably too high, as Sr₂CuO₂Cl₂'s are by over half.", "The remaining notes are on the crystal's structure and ground state.", "Nearly all the compounds of Cm from which the hull is built are copies of like elements' compounds, so a missing competing phase is likelier than usual.", "The ground state's band edges weren't searched for again with spin–orbit coupling, so its gap with that may be too wide. The ground state's two gaps alone don't show whether spin–orbit coupling has inverted the bands.", "In our tests on ten oxides and oxychlorides of divalent Cu, the gap in r²SCAN with a U missed measured ones by 0.4 eV on average, and was from 1.0 too narrow to 0.4 too wide.", "With spin–orbit coupling a gap in r²SCAN+U is usually too narrow, unless the bands are inverted, so it needn't be nearer the real one than the gap without.", "r²SCAN+U can choose the wrong magnetic order, or give one to a crystal that really has none."], "caution": "Some of these results are doubtful; see the notes after them.", "values": {"neel_temperature_K": null}, "structure": {"origin_choice": 2, "cell": {"a": 3.901, "c": 13.56}, "sites": [["Ca", "2c", 0.25, 0.25, 0.338], ["Cu", "2c", 0.25, 0.25, 0.7745], ["Cm", "2c", 0.25, 0.25, 0.0911], ["O", "2a", 0.75, 0.25, 0], ["O", "4f", 0.75, 0.25, 0.2269], ["Cl", "2c", 0.25, 0.25, 0.5754]], "relaxed_in": "r²SCAN+U (U = 3 eV on Cu)", "starting_structure": "a guess, made by putting other elements into another crystal's structure, with its cell estimated from like compounds, by learned potentials and a fit to DFT's volumes"}, "ground_state": {"method": "r²SCAN+U", "program": "dft", "energy_above_hull_meV_per_atom": 10, "magnetic_order": "antiferromagnetic"}, "notes_on_the_results": {"notes": ["Because of the f moments of Cm, none of the figures below is given as a value.", "In this calculation it is an insulator, with a gap of 0.30 eV. That is judged on a k-mesh, between whose points so narrow a gap may close. Its spins are Cu 0.62 and Cm 6.96 μB, with what they induce around them. Spin–orbit coupling is left out, and the functional describes the f moments of Cm badly, so what follows may be far from the truth.", "The chief couplings in meV, each with the first atom's number of such neighbours and how their spins lie: Cu–Cm −0.9 (4 at 3.31 Å, half opposed); Cm–Cm −5.8 (4 at 3.70 Å, half opposed), −2.2 (4 at 3.90 Å, opposed); Cu–Cu −20.0 (4 at 3.90 Å, opposed), +8.0 (4 at 5.52 Å, parallel), −4.6 (4 at 7.80 Å, parallel). They are chosen by strength, number and nearness, and the strongest left out is Cu–Cu +2.2 (4 at 11.04 Å, parallel).", "All of one atom's couplings add up to: Cu +107, Cm +6.97 meV. In such a sum each counts as positive where it favours this order. The model fades them out between 7 and 14 Å, and each sum is of the faded ones, though the chief couplings are given whole. In the model, parallel spins lie 56 meV per spin above this order, with the structure held.", "Cooled in UppASD, the model ends in a spiral or canted state, 1.3 meV per spin below this order. That gain is 4.3% of the cooled state's energy. In that state the Cm–Cm pairs at 3.70 Å that are parallel in this order have a mean cosine of −1.00, and the Cm–Cm pairs at 3.90 Å that are opposed in this order have a mean cosine of +1.00.", "In a classical Monte Carlo (UppASD) it is disordered even at a twenty-fifth of the 414 K of mean field, so no ordering temperature or magnons are given. The Curie–Weiss temperature is −130 K for these classical spins.", "With the same couplings, quantum spins that all had one S would have mean-field and Curie–Weiss temperatures (S + 1)/S times as large as these classical ones. But the model's moments differ in size, and if the real spins do too, no such factor holds."]}, "run_times": {"this_property": ["r²SCAN single point (28 atoms, 36 k-points, spin-polarised, light settings): 94 s on 16 vCPUs (Intel Xeon).", "r²SCAN single point with exchange couplings (28 atoms, 72 k-points, spin-polarised): 37 min on 32 vCPUs (Intel Xeon).", "UppASD, classical Heisenberg Monte Carlo temperature scan with the model's ground state (8 spins and 832 couplings per cell, supercells of some thousands of spins): 64 s on 16 vCPUs (AMD EPYC).", "Together these used 20 vCPU-hours."]}}